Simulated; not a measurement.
{"formula": "KCaSbCl6", "space_group": "P312", "property": "band gap", "method": {"name": "HSE06, without phonons or spin–orbit coupling, but for the values that name the coupling", "program": "dft"}, "notes": ["HSE06's band edges were sought on its k-mesh, at points where the ground state's bands lie at or near their edges, and where its own levels pointed to a narrower gap. So a place that symmetry doesn't fix is usually taken from those bands, and is only rough.", "The change that spin–orbit coupling makes to the gap is from HSE06 made self-consistent with it.", "Coordinates of k are in the reciprocal axes of the conventional cell."], "values": {"band_gap_eV": 4.37, "gap_type": "direct", "valence_top_at": "near k = (0.33, 0.33, 0.21)", "conduction_bottom_at": "near k = (0.33, 0.33, 0.21)", "least_direct_gap_eV": 4.37, "band_gap_with_spin_orbit_eV": 4.04, "least_direct_gap_with_spin_orbit_eV": 4.04}, "structure": {"cell": {"a": 7.016, "c": 6.474}, "sites": [["K", "1a", 0, 0, 0], ["Ca", "1d", "1/3", "2/3", 0.5], ["Sb", "1f", "2/3", "1/3", 0.5], ["Cl", "6l", 0.3699, 0.0069, 0.7335]], "relaxed_in": "r²SCAN+rVV10", "starting_structure": "a calculated one from the Alexandria database"}, "ground_state": {"method": "r²SCAN+rVV10", "program": "dft", "energy_above_hull_meV_per_atom": 36, "band_gap_eV": 3.79, "band_gap_with_spin_orbit_eV": 3.47, "magnetic_order": "none"}, "notes_on_the_results": {"notes": ["The valence bands are as high at A, to within 0.01 eV."], "on_the_method": {"known_error": "In our tests on ten ionic halides to which it gave 4 to 6 eV, HSE06 was 1.1 to 2.6 eV narrower than the measured band gap."}}, "run_times": {"this_property": ["HSE06 single point with band energies, 2 runs (9 atoms, 3×3×3 k-mesh): 13 s (bands at 2 k-points) and 35 s (bands at 5 k-points) on 16 vCPUs (Intel Xeon).", "HSE06+SOC single point with band energies (9 atoms, 3×3×3 k-mesh, bands at 2 k-points): 3.1 min on 16 vCPUs (Intel Xeon).", "Together these used 63 vCPU-minutes."]}}